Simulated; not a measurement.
{"formula": "KThO(AsO4)", "space_group": "C2/c", "property": "effective masses", "method": {"name": "r²SCAN without spin–orbit coupling or phonons, as the bare bands' conductivity masses, averaged over each edge's carriers at 300 K", "program": "The DFT code and BoltzTraP2 26.3.1", "known_error": "We have no test on the bands of thorium, whose masses depend strongly on the functional."}, "notes": ["A carrier's mass is the harmonic mean over directions.", "The distance to the next band is the least at one k-point, among the states within 0.1 eV of the edge.", "Values are capped at 50 mₑ. A heavier mass is only rough, and the interpolation's noise can make it far too light.", "In reality an actinide's 5f bands are much changed by spin–orbit coupling and by correlation, which are left out, so the figures for any edge that is made of them are only a rough guide.", "Coordinates of k are in the reciprocal axes of the conventional cell.", "The remaining notes are on the crystal's structure and ground state.", "The gap in r²SCAN is typically 20 to 30% too narrow, by our tests.", "With spin–orbit coupling a gap in r²SCAN is usually too narrow, so it needn't be nearer the real one than the gap without."], "structure": {"cell": {"a": 7.528, "b": 9.937, "c": 8.167, "beta": 114.1}, "sites": [["K", "4e", 0, 0.3341, 0.25], ["Th", "4a", 0, 0, 0], ["As", "4e", 0, 0.6813, 0.25], ["O", "4e", 0, 0.075, 0.25], ["O", "8f", 0.0919, 0.2196, 0.6339], ["O", "8f", 0.173, 0.4206, 0.8949]], "relaxed_in": "r²SCAN", "starting_structure": "a calculated one from the Alexandria database"}, "values": {"electron_mass_mₑ": 0.55, "electron_masses_by_direction_mₑ": {"at 2° from the normal to the bc plane": 0.5, "along b": 0.52, "at 2° from c": 0.63}, "electron_density_of_states_mass_mₑ": 0.54, "effective_density_of_conduction_states_at_300_K_per_cm3": 9.9e+18, "conduction_bottom_at": "Γ", "distance_to_the_next_conduction_band_eV": 1.66, "hole_mass_mₑ": 1.2, "hole_masses_by_direction_mₑ": {"along c": 0.4, "normal to the bc plane": "over 50", "along b": "over 50"}, "hole_density_of_states_mass_mₑ": 8.8, "effective_density_of_valence_states_at_300_K_per_cm3": 6.5e+20, "valence_top_at": "zone-boundary point k = (0.5, 0.5, 0)", "distance_to_the_next_valence_band_eV": 1.03}, "ground_state": {"method": "r²SCAN", "program": "dft", "energy_above_hull_meV_per_atom": 88, "magnetic_order": "none"}, "notes_on_the_results": {"notes": ["The valence band comes within 0.02 eV of its top at Γ too.", "Holes, whose edge lies at the zone-boundary point k = (0.5, 0.5, 0): 0.40 mₑ along c, 150 normal to the bc plane and 450 along b, with a harmonic mean of 1.19. Their band comes within 0.02 eV of that edge at Γ, where the gap counts as direct. Their density-of-states mass, with all bands and valleys, is 8.76 mₑ. At the edge's own wavevector, the next band lies 1.18 eV lower. Among the states within 0.1 eV of the edge, that vertical distance falls to about 1.03 eV."]}, "run_times": {"this_property": ["r²SCAN single point with band energies, 5 runs (16 atoms, 36 k-points): from 10 s (bands at 72 k-points) to 25 s (bands at 265 k-points) on 16 vCPUs (Intel Xeon), summing to 1.7 min.", "BoltzTraP2, band interpolation and Boltzmann transport (16 atoms, 2 bands, 596 irreducible k-points): 8 s on 4 vCPUs (AMD EPYC).", "Together these used 27 vCPU-minutes."]}}